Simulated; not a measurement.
{"step": "HCOOH* → HCO* + OH*", "covered_by": "CO*, 10 in the cell, or 9.9 a nm²", "face": "Rh(111)", "about": "Part of a network of reactions for the thermal atomic layer deposition of Rh on itself. The slab was cut from the crystal at rev-vdW-DF2's lattice (a = 3.811 Å), and is 6.6 Å thick, with its lowest 50% of atoms held. In rev-vdW-DF2's tests of this slab with Cl, CO and an adatom, a finer k-mesh than the energies' moved an energy of adsorption by up to 0.01 eV (0.6%), a wider cell (where the site was the same) by 0.04 eV (2.1%), and more held layers by 0.06 eV (3.0%), where the percentages are of those energies' mean size. The clean slab has no moment in rev-vdW-DF2, but r²SCAN+rVV10 has a magnetic state that is 3 meV an atom lower, which isn't used.", "method": "Plane-wave PAW DFT in our DFT code. rev-vdW-DF2 made the structures and vibrations, from starts that learned potentials proposed, and r²SCAN+rVV10, optB88-vdW and RPBE are single points on those structures. optB88-vdW is close kin to rev-vdW-DF2, so their agreement shows little. RPBE has no dispersion, so it binds large fragments too weakly, to the slab and to each other. A star marks what is adsorbed. Energies are electronic, with no zero-point energy unless they say so. PET-MAD ran with D3 dispersion. The slab is Rh64, with its lowest 32 atoms held, in a cell of 1.01 nm² by 22.5 Å, with a dipole correction. Its k-mesh is 2×2 shifted for structures and 3×3 shifted for energies, which are extrapolated from a Gaussian smearing of 0.2 eV. Each energy had a search for lower electronic states. rev-vdW-DF2's also tested for a magnet, and the other methods have spin only where it found one. In a bond or a structure the slab's atoms are marked (s) and the layer's (l), and z is from the slab's highest atom under the layer alone. Atoms count as bonded within 1.22 times the sum of their covalent radii plus 0.1 Å, and hollows of different stacking aren't told apart. Wavenumbers are with the slab held still, so by the reduced mass the stretch of a bond to one of its atoms is too low, by up to about half where that atom is much the lighter. The layer is held still too, so the stretch of a heavy atom's bond to one of its light atoms can be several times too low. The layer's copies are spectators, and whatever the equation names is added to them. Every structure has that same count, which stay whole on the slab but are arranged anew, and its energy is taken against the layer alone, as its own search arranged it, which needn't be the lowest way. What is added can squeeze the spectators into the rest of a small cell, which can cost more than on a wide face at this coverage. Only a metal atom that is added, bare or in a complex, may bond to spectators, and not if one of its ligands is their like. Any other bond to one counts as another species, and so as another step. Whether such a layer would form, or last at a process's temperature, isn't tested here. Each reactant and product is at its lowest found, in a cell of its own with the whole layer.", "the_layer_alone_in_rev-vdW-DF2": {"copies_by_their_bonds": {"C to 3 Rh": 6, "C to 2 Rh": 2, "C to 1 Rh": 2}}, "search": "The learned potential PET-MAD began 18 scans and 40 guesses with the bonds half made, tried tops in 64 further arrangements of the spectators, and refined the lowest. DFT tried 1 of its lowest paths, and a lower one may exist. Moves between sites, of the spectators too, are taken to be faster than the step.", "known_errors": ["Against 15 barriers of small molecules on Ru, Rh, Ir and NiAl, derived from measurements (three are those of functionals that match molecular beams, one of them RPBE), the mean absolute error was 0.41 eV (46% of the mean size) in rev-vdW-DF2, 0.50 (55%) in r²SCAN+rVV10, 0.35 (39%) in optB88-vdW and 0.16 (18%) in RPBE. On average rev-vdW-DF2 put the 7 from the gas 0.56 eV (77%) too low, the 5 splittings on the surface 0.29 eV (31%) too low and the 3 recombinations 0.28 eV (22%) too high. In rev-vdW-DF2, 29 differences between them of over 0.2 eV (0.87 on average) were 58% off, and 86% had the right sign. So rev-vdW-DF2 missed our pass mark (0.2 eV and 25%, with differences under 50% off and 85% right in sign). RPBE met it. Trends between faces are barely tested. No measured case had a halogen, a precursor or a large ligand, or was on Mo or a silicide.", "That check is of clean faces. Among spectators only two values were checked, water's binding among O on Ru and CO's barrier to burning among O on Rh (with 0.44 of a layer, against the measured 0.5), and the mean absolute error was 0.18 eV (20% of the mean size) in rev-vdW-DF2, 0.33 (37%) in r²SCAN+rVV10, 0.18 (21%) in optB88-vdW and 0.27 (30%) in RPBE. These are too few for a pass.", "A lower arrangement may exist. A fragment that is no step's reactant has seldom had such a start.", "Of 161 random states and tops on covered faces, a search twice as long from another seed found one lower by over 0.1 eV for 29 (18%), by 1.12 eV at most, and only a higher one for 25. It found one for 1 of the 2 that had none.", "In 14 random cases with no spin in the narrower cells, VASP's r²SCAN+rVV10 gave the saddles' heights over their two ends within 0.008 eV of this program's on average (1.0% of their mean size), and 0.04 eV at worst."], "outcome": "The top is a saddle that was converged on DFT's forces, with a negative curvature along its mode. DFT relaxations from its two sides gave the structures before and after it. Those could stop at 0.05 eV/Å, so either may be a shelf and no true minimum.", "top_above_the_reactants_eV": {"covered": {"rev-vdW-DF2": 1.48, "r²SCAN+rVV10": 1.41, "optB88-vdW": 1.47, "RPBE": 1.96, "range": "0.55 eV, 35% of their mean size (0.07 eV without RPBE)"}}, "top_above_the_free_molecule_eV": {"covered": {"rev-vdW-DF2": 0.59, "r²SCAN+rVV10": 0.24, "optB88-vdW": 0.5, "RPBE": 2.19, "range": "1.95 eV, 222% of their mean size (0.35 eV without RPBE)", "signs": "agree"}, "clean": {"rev-vdW-DF2": -0.22, "r²SCAN+rVV10": -0.48, "optB88-vdW": -0.27, "RPBE": 0.71}}, "top_above_the_products_eV": {"covered": {"rev-vdW-DF2": 0.66, "r²SCAN+rVV10": 0.83, "optB88-vdW": 0.64, "RPBE": 0.62, "range": "0.21 eV, 31% of their mean size (0.19 eV without RPBE)"}, "clean": {"rev-vdW-DF2": 0.56, "r²SCAN+rVV10": 0.67, "optB88-vdW": 0.5, "RPBE": 0.4}}, "reaction_energy_eV": {"covered": {"rev-vdW-DF2": 0.82, "r²SCAN+rVV10": 0.59, "optB88-vdW": 0.83, "RPBE": 1.34, "range": "0.75 eV, 84% of their mean size (0.24 eV without RPBE)", "signs": "agree"}}, "rise_of_the_top_from_the_clean_face_eV": {"rev-vdW-DF2": 0.81, "r²SCAN+rVV10": 0.72, "optB88-vdW": 0.77, "RPBE": 1.49, "range": "0.77 eV, 81% of their mean size (0.09 eV without RPBE)", "signs": "agree"}, "rates": {"about": "By transition-state theory, at kT/h over the highest in free energy of the top and the two sides, with no tunnelling, diffusion or count of equivalent paths. Where two fragments meet, a constant is per site, and is to be multiplied by both coverages. The adsorbate's atoms vibrate harmonically on a rigid slab, with imaginary modes and those under 50 cm⁻¹ raised to that, which understates the entropy of what is loosely bound. They leave out the layer's own vibrations and the entropy of its arrangements.", "°C": [200, 300, 400], "forward": {"rev-vdW-DF2_zero_point_change_to_the_top_eV": -0.09, "rev-vdW-DF2_prefactor_over_the_top_at_300_°C_per_s": "5.5e+11", "log10_rate_constant_per_s": {"rev-vdW-DF2": [-3.0, -0.4, 1.4], "r²SCAN+rVV10": [-2.3, 0.1, 1.9], "optB88-vdW": [-2.9, -0.4, 1.5], "RPBE": [-8.2, -4.7, -2.2], "range": [5.9, 4.8, 4.1], "range_without_RPBE": [0.7, 0.5, 0.5]}}, "backward": {"rev-vdW-DF2_zero_point_change_to_the_top_eV": 0.02, "rev-vdW-DF2_prefactor_over_the_top_at_300_°C_per_s": "6.0e+12", "log10_rate_constant_per_s": {"rev-vdW-DF2": [5.5, 6.8, 7.7], "r²SCAN+rVV10": [3.7, 5.3, 6.4], "optB88-vdW": [5.7, 6.9, 7.8], "RPBE": [5.9, 7.1, 8.0], "range": [2.2, 1.8, 1.6], "range_without_RPBE": [2.0, 1.6, 1.4]}}, "from_the_gas": {"about": "Of an ideal gas that is trapped at every collision, and then either leaves or takes this step, on 15 sites a nm². It assumes a free way to where the path begins, which may be a ready hole in the layer, so the real chance may be orders of magnitude lower.", "collisions_per_site_and_s_at_10_Pa": [12000.0, 11000.0, 10000.0], "log10_chance_per_collision_if_the_way_in_is_free": {"rev-vdW-DF2": [-11.3, -10.1, -9.2], "r²SCAN+rVV10": [-7.5, -7.0, -6.6], "optB88-vdW": [-10.2, -9.2, -8.5], "RPBE": [-28.3, -24.1, -21.2], "range": [20.8, 17.1, 14.6], "range_without_RPBE": [3.8, 3.1, 2.6]}}}, "in_rev-vdW-DF2": {"apart": {"HCOOH*": "O to 1 Rh", "HCO*": "C to 3 Rh; O to 1 Rh", "OH*": "O to 3 Rh"}, "along_the_path": {"before": {"eV_against_the_top_on_the_structures_mesh": -0.38, "parting_C2–O4_Å": 1.43, "bonded": "O to 1 Rh (×2); C to 1 Rh"}, "top": {"eV_against_the_top_on_the_structures_mesh": 0.0, "parting_C2–O4_Å": 2.16, "bonded": "O to 1 Rh (×2); C to 1 Rh"}, "after": {"eV_against_the_top_on_the_structures_mesh": -0.01, "parting_C2–O4_Å": 2.48, "bonded": "O to 1 Rh (×2); C to 1 Rh"}}, "at_the_top": {"bonds_to_the_slab_Å": {"O1–Rh(s)": [2.14], "C2–Rh(s)": [2.01], "O4–Rh(s)": [2.0]}, "own_bonds_Å": {"O1–C2": 1.24, "C2–H3": 1.1, "O4–H5": 0.98}, "bader_charge_e": -0.41, "bader_charges_e": {"O1": -1.03, "C2": 0.82, "H3": 0.16, "O4": -0.92, "H5": 0.56}, "work_function_eV": {"the_layer_alone": 7.07, "with_it": 6.73}, "wavenumbers_cm-1": "143i 164 193 263 328 342 446 511 575 831 861 1172 1484 2965 3568", "to_the_nearest_spectators_Å": ["H5–O(l) 2.28", "C2–C(l) 2.70", "O1–C(l) 2.74"], "structure_Å": "O1 0.00 0.00 1.87; C2 -0.26 -1.21 1.84; H3 -0.52 -1.74 2.77; O4 1.78 -1.91 1.85; H5 1.88 -2.79 2.27; Rh(s) 0.56 0.32 -0.18; Rh(s) -0.70 -2.00 0.05; Rh(s) 1.94 -2.00 -0.15; O(l) 2.01 -5.06 2.51; C(l) -0.73 -3.83 1.34; C(l) 2.36 1.31 1.43"}}, "notes": ["In RPBE the reactant lies above the free molecule at this structure, so barriers and rates from that state mean little there."], "doubts": ["Some of these results are doubtful; see the notes after them."], "notes_on_the_results": {"doubts": ["In rev-vdW-DF2 1 of 3 starts of HCO* on the clean face didn't stay as they were. The lowest of those became CO* + H*, 1.05 eV below the given state, which may be short-lived."]}, "run_times": ["a search for a fragment's layers with the learned potential PET-MAD (104 atoms): 1,546 s on 16 vCPUs (AMD EPYC).", "anneals by molecular dynamics, and relaxations with a learned potential, and not DFT (84 atoms): 80 s on one shared H100.", "relaxations with a learned potential, and not DFT (84 atoms): 2 s on one shared H100.", "rev-vdW-DF2 relaxation of a slab in our DFT code, 4 runs (84 atoms): 51 to 101 s each on 16 vCPUs (AMD EPYC).", "rev-vdW-DF2 single point on a slab in our DFT code, with a search for lower electronic states, 4 runs (84 to 89 atoms): 41 to 353 s each on 16 vCPUs (AMD EPYC, Intel Xeon).", "a search for a fragment's poses with the learned potential PET-MAD (69 atoms): 564 s on 16 vCPUs (AMD EPYC).", "a search for a step's saddles with the learned potential PET-MAD, 2 runs (69 to 89 atoms): 431 to 1,664 s each on 16 vCPUs (AMD EPYC).", "a search for a fragment's poses among spectators with the learned potential PET-MAD (89 atoms): 577 s on 16 vCPUs (Intel Xeon).", "rev-vdW-DF2 search for a saddle and its ends in our DFT code, with the learned potential PET-MAD choosing the steps (89 atoms): 473 s on 16 vCPUs (Intel Xeon).", "r²SCAN+rVV10 single point on a slab in our DFT code, with a search for lower electronic states, 2 runs (84 to 89 atoms): 127 to 148 s each on 16 vCPUs (AMD EPYC).", "optB88-vdW single point on a slab in our DFT code, with a search for lower electronic states, 2 runs (84 to 89 atoms): 64 to 172 s each on 16 vCPUs (AMD EPYC, Intel Xeon).", "RPBE single point on a slab in our DFT code, with a search for lower electronic states, 2 runs (84 to 89 atoms): 76 to 123 s each on 16 vCPUs (Intel Xeon).", "rev-vdW-DF2 force constants of an adsorbate by finite differences in our DFT code (89 atoms): 845 s on 16 vCPUs (Intel Xeon)."]}